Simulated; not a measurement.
{"formula": "La2MnPd3Ge4", "space_group": "P-4m2", "property": "electric field gradients and quadrupole couplings", "method": {"name": "r²SCAN", "program": "our DFT code", "known_error": "In our tests on 74 crystals, none a known magnet or with a U, 83 quadrupole couplings lay typically 10% from the measured ones, but small ones can be far off, and in four salts with nearly degenerate d orbitals Fe's Mössbauer splittings were mostly 1.6 to 3 times too large."}, "notes": ["The gradients are for atoms at rest. Vzz is the tensor's principal value of largest size. A coupling is the size of eQVzz/h, for the isotope's tabulated quadrupole moment Q (Stone, IAEA, INDC(NDS)-0833, 2021). A site's number counts its element's sites in the structure's order.", "The gradients are those of the magnetic state, whose order, uneven filling of the orbitals or slight distortion can give a site a gradient or an asymmetry that the structure's symmetry forbids. Where it makes a site's atoms differ, the largest is given. An NQR line leaves out the hyperfine field of that order, which would split it.", "The remaining notes are on the crystal's structure and ground state.", "r²SCAN can give a metal moments that are too large, or that the real one lacks, and can choose the wrong order."], "caution": "Some of these results are doubtful; see the notes after them.", "structure": {"cell": {"a": 4.332, "c": 10.462}, "sites": [["La", "2g", 0, 0.5, 0.2547], ["Mn", "1a", 0, 0, 0], ["Pd", "1b", 0.5, 0.5, 0], ["Pd", "2g", 0, 0.5, 0.6241], ["Ge", "1c", 0.5, 0.5, 0.5], ["Ge", "1d", 0, 0, 0.5], ["Ge", "2g", 0, 0.5, 0.865]], "relaxed_in": "r²SCAN", "starting_structure": "a calculated one from the Alexandria database"}, "values": {"sites": {"La": {"Vzz_1e21_V_per_m2": 4.39, "asymmetry": 0.04, "isotope": "139La", "quadrupole_coupling_size_MHz": 21.8, "highest_NQR_line_MHz": 4.68}, "Mn": {"Vzz_1e21_V_per_m2": -0.22, "asymmetry": 0.0, "Vzz_axis": "along c", "isotope": "55Mn", "quadrupole_coupling_size_MHz": 1.76, "highest_NQR_line_MHz": 0.527}, "Pd1": {"Vzz_1e21_V_per_m2": null}, "Pd2": {"Vzz_1e21_V_per_m2": -1.72, "asymmetry": 0.12, "isotope": "105Pd", "quadrupole_coupling_size_MHz": 27.4, "highest_NQR_line_MHz": 8.19}, "Ge1": {"Vzz_1e21_V_per_m2": -9.71, "asymmetry": 0.0, "isotope": "73Ge", "quadrupole_coupling_size_MHz": 46.0, "highest_NQR_line_MHz": 7.67}, "Ge2": {"Vzz_1e21_V_per_m2": -10.4, "asymmetry": 0.0, "isotope": "73Ge", "quadrupole_coupling_size_MHz": 49.4, "highest_NQR_line_MHz": 8.24}, "Ge3": {"Vzz_1e21_V_per_m2": -4.36, "asymmetry": 0.08, "isotope": "73Ge", "quadrupole_coupling_size_MHz": 20.7, "highest_NQR_line_MHz": 3.44}}}, "ground_state": {"method": "r²SCAN", "program": "our DFT code", "energy_above_hull_meV_per_atom": 19, "magnetic_order": "antiferromagnetic"}, "notes_on_the_results": {"notes": ["In 10²¹ V/m², Vzz comes out as +0.3 (asymmetry 0.00) at Pd1. That isn't given as a value, since it changes much with the k-points.", "By Löwdin's projections, Mn's d orbitals hold 5.48 electrons, and dxy + dx²−y² − (dxz + dyz)/2 − dz² is +0.03, with z along the axis of Vzz. These counts move charge from anions to cations, so they compare only between sites with like neighbours, and to about 0.03 electron. A positive imbalance makes Vzz more positive, but uneven p orbitals, which aren't counted, often outweigh it.", "The gradient at Pd2 is what is left of large parts that cancel. In our repeats of gradients over 0.3 × 10²¹ V/m² that passed our other checks, our DFT code's and VASP's sizes differed by over a quarter at 3 of 36 sites of Pd and 12 of 55 of Pt.", "At La, Pd2, Ge1, Ge2 and Ge3, a coarser mesh of k-points may change the gradient by up to a quarter, or by 0.04 × 10²¹ V/m² where it is small."]}, "run_times": {"this_property": ["Our DFT code, r²SCAN single point with electric field gradients, 2 runs (20 atoms, spin-polarised): 58 s (484 k-points) and 59 s (256 k-points) on 16 vCPUs (AMD EPYC).", "Our DFT code, r²SCAN single point (20 atoms, 256 k-points, spin-polarised): 72 s on 16 vCPUs (AMD EPYC).", "Together these used 50 vCPU-minutes."]}}